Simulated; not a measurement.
{"formula": "Sr4PdIn3", "space_group": "Pmm2", "property": "optical response and colour of a metal", "method": {"name": "r²SCAN", "program": "dft", "known_error": "In our tests on 21 metals, its reflectance near 633 nm missed the measured one by 4 percentage points in the median, but by 19 to 28 in copper, TiN and AuAl₂, and in an earlier test by 38 in VN."}, "notes": ["The spectrum is that of independent particles, without local fields or spin–orbit coupling. The free electrons' damping isn't calculated, but taken as 0.1 eV. The transitions between bands are smeared by 0.1 eV, and their lifetimes, which would smooth peaks and dips, are left out.", "A reflectance is a flat surface's at normal incidence, and the colour is that of its mirror reflection in daylight. They and ε are means over polarisations. The film is free-standing and has that mean ε, and the sunlight is AM1.5G. The sphere is far smaller than the wavelength, and a value for a range is a mean over photon energy.", "The lowest plasmon is taken as the first energy at which ε₁ rises through zero with an ε₂ under 2, or under 5 if that zero is sharp. The strongest peak of energy loss can lie far higher. Over 8 eV ε₁ often grazes zero, so the plasmon can be many eV wide, and another zero could have counted. Its energy hasn't been tested against measurement."], "values": {"unscreened_plasma_energy_of_free_electrons_eV": 3.09, "least_unscreened_plasma_energy_over_polarisations_eV": 1.46, "polarisation_of_plasmon_and_onset": "along a", "lowest_plasmon_eV": 9.96, "interband_onset_eV": null, "reflectance_percent": {"450 nm": 46, "550 nm": 47, "633 nm": 60, "650 nm": 60}, "permittivity_at_633_nm": {"ε1": -7.0, "ε2": 11}, "interband_ε2": {"0.5 eV": 34, "0.75 eV": 33, "1 eV": 26, "1.25 eV": 16, "1.5 eV": 19, "2 eV": 10, "3 eV": 6.0, "5 eV": 3.9}, "plasmonic_quality_−ε1/ε2_at_633_nm": 0.62, "colour_CIELAB": {"L*": 76, "a*": 7, "b*": 3, "C*": 7}, "sunlight_absorbed_by_an_opaque_piece_percent": 43, "daylight_through_a_10_nm_film_percent": 42, "width_of_hyperbolic_range_eV": 0.0, "absorption_of_a_small_sphere_in_water_um2_per_um3": {"400 to 700 nm": 32, "700 to 1350 nm": 7.7}, "mean_interband_ε2_from_800_to_2500_nm": 24}, "structure": {"cell": {"a": 4.611, "b": 4.83, "c": 12.228}, "sites": [["Sr", "1a", 0, 0, 0], ["Sr", "1b", 0, 0.5, 0.3012], ["Sr", "1c", 0.5, 0, 0.5234], ["Sr", "1d", 0.5, 0.5, 0.795], ["Pd", "1a", 0, 0, 0.708], ["In", "1b", 0, 0.5, 0.5986], ["In", "1c", 0.5, 0, 0.2262], ["In", "1d", 0.5, 0.5, 0.0793]], "relaxed_in": "r²SCAN", "starting_structure": "a calculated one from the Alexandria database"}, "ground_state": {"method": "r²SCAN", "program": "dft", "energy_above_hull_meV_per_atom": 35, "magnetic_order": "none"}, "notes_on_the_results": {"notes": ["The free electrons' plasma energy is 3.09 eV (4.2 along a, 2.9 along b and 1.5 along c). The plasmon is given for light polarised along a, where the crystal conducts best. That polarisation's ε₁ first rises through zero at 2.30 eV, but with an ε₂ of 6.0 that is too damped to count as a plasmon. The lowest zero that is sharp, or has little loss, is the plasmon at 9.96 eV.", "For light polarised along a, the ε₂ of the transitions between bands is already over 1 at 0.3 eV, the lowest energy that is looked at, so no onset is given. A clear window, in which it stays under 1 just above the plasmon, is looked for only where the plasmon lies under 5 eV.", "At 633 nm, by axis, ε is −4.4 + 7.3i along a, −9.0 + 9.6i along b and −7.6 + 17i along c. Depending on the polarisation, it reflects 54% along a, 66% along b and 61% along c, a contrast of 12 points.", "The absorption of a small sphere of it in water has no strong, clear peak between 0.5 and 5 eV, but rises to 88 μm² per μm³ by 5 eV. The sphere's plasmon needs ε₁ near −3.5 and a small ε₂.", "From 4.02 eV to 5.72 eV, ε₁ is negative for one polarisation and positive for another, and that is the widest of several such stretches. But to count as hyperbolic it has to be larger in size than ε₂ in both, and no such range is 0.05 eV wide. Within that stretch it comes nearest at 5.00 eV, where ε is 1.1 + 3.5i along a, −1.8 + 4.0i along b and −1.3 + 4.3i along c."]}, "run_times": {"this_property": ["r²SCAN single point with independent-particle optics (8 atoms, 240 k-points, 120-point k-mesh for the optics, 148 bands, k·p interpolation between the k-points): 2.2 min on 4 vCPUs (AMD EPYC)."]}}